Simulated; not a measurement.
{"formula": "VMn2Co5", "space_group": "I4/mmm", "property": "magnetic ground state among collinear orders", "method": {"name": "r²SCAN", "program": "dft", "known_error": "On metals of V to Ni other than oxides and halides in our tests, it told rightly whether a magnet has a net moment or is an antiferromagnet in 82 of 96, made strong magnets' net moments 14% too large on average, and gave moments to 13 of 22 that have no magnetic order. Its competing phases and elements may have used any of our builds. Put on one zero, their energies agreed within 0.13 meV per atom in nine of ten, but about one magnetic run in fifty ended in another state."}, "notes": ["The moments are spins alone, and a site's is that within a sphere whose radius is about 0.4 of its atom's shortest bond.", "A label such as Co1 counts that element's sites, in the structure's order.", "The polarisation is averaged over about 0.1 eV.", "Moments that are too large can reverse the polarisation's sign, as they do in iron.", "r²SCAN puts the magnetic metals Cr, Fe and Co too low in energy beside many of their compounds, so one that has been made can seem unstable, most of all where that element is among its competing phases.", "In our tests r²SCAN made most magnetic metals' net moments too large, a few by over half. A weak moment can be several times too large, and even a large one may not be real."], "caution": "Some of these results are doubtful; see the notes after them.", "values": {"magnetic_order": "ferrimagnetic", "kind_of_order_is_decided_in_this_method": true, "net_moment_μB_per_formula_unit": 15.18, "magnetisation_T": 1.87, "site_moments_μB": {"V": -0.36, "Mn": 3.46, "Co1": 2.22, "Co2": 1.75}, "spin_polarisation_at_fermi_level_percent": 24, "list_of_orders": [{"order": "parallel spins on Mn, Co1 and Co2 with V opposed", "energy_meV_per_magnetic_atom": 0}, {"order": "spins opposed in half of the Co1–Co2 pairs at 2.45 Å, none of the Co2–Mn pairs at 2.52 Å and half of the Co1–Mn pairs at 2.87 Å", "energy_meV_per_magnetic_atom": 66}, {"order": "spins opposed in none of the Co1–Co2 pairs at 2.45 Å, half of the Co2–Mn pairs at 2.52 Å and all of the Co1–Mn pairs at 2.87 Å", "energy_meV_per_magnetic_atom": 115}, {"order": "spins opposed in all of the Co1–Co2 pairs at 2.45 Å, half of the Co2–Mn pairs at 2.52 Å and all of the Co1–Mn pairs at 2.87 Å (1.2 to 1.7 μB on Co)", "energy_meV_per_magnetic_atom": 298}, {"order": "Co opposed to Mn (spins opposed in none of the Co1–Co2 pairs at 2.45 Å, all of the Co2–Mn pairs at 2.52 Å and all of the Co1–Mn pairs at 2.87 Å)", "energy_meV_per_magnetic_atom": 314}]}, "structure": {"cell": {"a": 4.049, "c": 11.524}, "sites": [["V", "2a", 0, 0, 0], ["Mn", "4e", 0, 0, 0.2508], ["Co", "2b", 0, 0, 0.5], ["Co", "8g", 0, 0.5, 0.1192]], "relaxed_in": "r²SCAN", "starting_structure": "a calculated one from the Alexandria database"}, "ground_state": {"method": "r²SCAN", "program": "dft", "energy_above_hull_meV_per_atom": 39}, "notes_on_the_results": {"notes": ["By their coarse meshes of k-points, the list's energies can be several meV off.", "This is the lowest state found from 20 collinear starts. The list's distances and energies, per Mn or Co atom, are from rougher runs with fewer k-points, on the structure relaxed from parallel spins. With the two compared states relaxed and with the full k-points, the best other state whose large spins aren't parallel lies 53 meV per Mn or Co atom higher. The list leaves out further states, from +175 up."]}}